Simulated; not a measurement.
{"formula": "VNiPt6", "space_group": "P4/mmm", "property": "Bader charges", "method": {"name": "r²SCAN, with Bader's analysis of the density", "program": "our DFT code", "known_error": "In our tests on over 100 crystals, our DFT code's and VASP's mean charges of an element differed by 0.01 e in the median, and by about 0.3 e at most, in perchlorates, where our DFT code's match a calculation with all the electrons."}, "notes": ["Sites are numbered by element in the order of the structure's list, and are given only where an element's atoms differ by 0.05 e or more.", "A Bader charge is not an oxidation state: in a salt it's usually smaller, and in an alloy it also counts how the atoms share the space.", "Our own script averages the atoms' charges, and gives any maximum of the density on a bond between two like atoms of a non-metal or metalloid to those atoms.", "Electrons between the atoms, as in an electride, count as an atom's unless the density has a maximum there.", "The values leave out spin–orbit coupling.", "The remaining notes are on the crystal's structure and ground state.", "r²SCAN can give a metal moments that are too large, or that the real one lacks, and can choose the wrong order."], "values": {"mean_charges_e": {"V": 1.45, "Ni": 0.51, "Pt": -0.33}, "charges_of_unlike_sites_e": {"Pt1": -0.41, "Pt2": -0.25, "Pt3": -0.33}, "mean_basin_volumes_Å3": {"V": 8.9, "Ni": 10.2, "Pt": 16.2}}, "structure": {"cell": {"a": 3.875, "c": 7.725}, "sites": [["V", "1a", 0, 0, 0], ["Ni", "1b", 0, 0, 0.5], ["Pt", "1c", 0.5, 0.5, 0], ["Pt", "1d", 0.5, 0.5, 0.5], ["Pt", "4i", 0, 0.5, 0.248]], "relaxed_in": "r²SCAN", "starting_structure": "a calculated one from the Alexandria database"}, "ground_state": {"method": "r²SCAN", "program": "our DFT code", "energy_above_hull_meV_per_atom": 0, "magnetic_order": "antiferromagnetic"}, "run_times": {"this_property": ["Our DFT code, r²SCAN single point with Bader charges (16 atoms, 392 k-points, spin-polarised): 42 s on 16 vCPUs (AMD EPYC)."]}}